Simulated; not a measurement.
{"formula": "TiNb2", "space_group": "I4/mmm", "property": "electric field gradients and quadrupole couplings", "method": {"name": "r²SCAN", "program": "dft", "known_error": "In our tests on 74 crystals, 83 quadrupole couplings of various elements lay typically 10% from the measured ones, and within 25% four times in five, though small ones can be far off."}, "notes": ["The gradients are for atoms at rest. Vzz is the tensor's principal value of largest size. A coupling is the size of eQVzz/h, for the isotope's tabulated quadrupole moment Q (Stone, IAEA, INDC(NDS)-0833, 2021)."], "caution": "Some of these results are doubtful; see the notes after them.", "values": {"sites": {"Ti": {"Vzz_1e21_V_per_m2": -0.6, "asymmetry": 0.0, "isotope": "49Ti", "quadrupole_coupling_size_MHz": 3.58, "highest_NQR_line_MHz": 0.766}, "Nb": {"Vzz_1e21_V_per_m2": 0.35, "asymmetry": 0.0, "Vzz_axis": "along c", "isotope": "93Nb", "quadrupole_coupling_size_MHz": 2.71, "highest_NQR_line_MHz": 0.452}}}, "structure": {"cell": {"a": 3.308, "c": 9.693}, "sites": [["Ti", "2a", 0, 0, 0], ["Nb", "4e", 0, 0, 0.3282]], "relaxed_in": "r²SCAN", "starting_structure": "a calculated one from the Alexandria database"}, "ground_state": {"method": "r²SCAN", "program": "dft", "energy_above_hull_meV_per_atom": 55, "magnetic_order": "none"}, "notes_on_the_results": {"notes": ["At Nb, a coarser mesh of k-points changes the gradient by 12%.", "By Löwdin's projections, Nb's d orbitals hold 4.49 electrons, and dxy + dx²−y² − (dxz + dyz)/2 − dz² is +0.05, with z along the axis of Vzz. These counts move charge from anions to cations, so they compare only between sites with like neighbours, and to about 0.03 electron. A positive imbalance makes Vzz more positive, but uneven p orbitals, which aren't counted, often outweigh it.", "At Ti, a coarser mesh of k-points may change the gradient by up to a quarter, or by 0.04 × 10²¹ V/m² where it is small."]}, "run_times": {"this_property": ["r²SCAN single point with electric field gradients (3 atoms, 18,432 k-points): 8 s on 16 vCPUs (AMD EPYC).", "r²SCAN single point with electric field gradients (3 atoms, 7,776 k-points): 15 s on 4 vCPUs (Intel Xeon).", "r²SCAN single point (3 atoms, 4,000 k-points): 13 s on 4 vCPUs (Intel Xeon).", "Together these used 4.0 vCPU-minutes."]}}